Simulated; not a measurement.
{"formula": "TiMn2Pt8", "space_group": "C2/m", "property": "altermagnetism and spin splitting", "method": {"name": "r²SCAN", "program": "dft", "known_error": "Its classing of a given order agreed with a second analysis for all 137 antiferromagnets in our tests, so it is as sure as the calculated order and structure."}, "notes": ["In the calculated order, spins are opposed in all of the Mn–Mn pairs at 2.86 Å and in none at 3.95 Å. The real crystal's pattern can be another.", "The values leave out spin–orbit coupling.", "The remaining notes are on the crystal's structure and ground state.", "r²SCAN can give a metal moments that are too large, or that the real one lacks, and can choose the wrong order."], "structure": {"cell": {"a": 14.03, "b": 3.949, "c": 6.234, "beta": 106.46}, "sites": [["Ti", "2a", 0, 0, 0], ["Mn", "4i", 0.2753, 0, 0.3598], ["Pt", "4i", 0.094, 0, 0.4467], ["Pt", "4i", 0.1811, 0, 0.9187], ["Pt", "4i", 0.3641, 0, 0.8164], ["Pt", "4i", 0.453, 0, 0.2748]], "relaxed_in": "r²SCAN", "starting_structure": "a calculated one from the Alexandria database"}, "values": {"is_altermagnet": false, "largest_spin_moment_within_a_sphere_μB": 4.0}, "ground_state": {"method": "r²SCAN", "program": "dft", "energy_above_hull_meV_per_atom": 90, "magnetic_order": "antiferromagnetic"}, "notes_on_the_results": {"notes": ["It isn't an altermagnet, since a translation takes one spin's atoms to the other's, which makes the two spins' bands the same at every k-point. None of the orders that were searched is one."]}}